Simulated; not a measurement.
{"formula": "Mn2Fe5Al", "space_group": "I4/mmm", "property": "orbital make-up of the electronic states", "method": {"name": "r²SCAN, with Löwdin's projections of the states", "program": "our DFT code", "known_error": "In our tests on 61 crystals, our DFT code and VASP agreed within 0.05 eV on a centre and 1 point on a share nine times in ten, but another choice of orbitals often changes a share by 10 to 60% of itself, and typically moves a centre by 0.1 eV, or by 0.3 for an early metal's d and 0.7 for a metal's p."}, "notes": ["Our DFT code projects the states on free atoms' orbitals, made orthogonal by Löwdin's method, and our own script averages over energy, so counts and shares are approximate.", "A shell's centre is the mean energy of the middle 80% of its filled states, over all its element's atoms, and its marks are the means around their 10% and 90% points. Its count includes its share of the bonds, so a formally empty shell has one too.", "Energies are from the Fermi level, and states are counted down to −12 eV, or −17 for Al 3p. A shell may have gaps between its marks, so its centre is a mean and needn't be a level. Weight in a distant band can pull a mark far out, and the centre too.", "Densities of states are of both spins, and are converged to about 5%, except beside narrow peaks and in dips. Those at the Fermi level are averaged over about 0.1 eV, so beside a steep edge they take in its tail.", "The rest of the states lies in shells that aren't named, such as most elements' outer s, or in no orbital, as between the atoms. Most metals' empty p shells aren't projected on, so their neighbours' counts and shares take in part of that weight.", "The remaining notes are on the crystal's structure and ground state.", "r²SCAN puts the magnetic metals Cr, Fe and Co too low in energy beside many of their compounds, so one that has been made can seem unstable, most of all where that element is among its competing phases.", "A non-collinear magnetic order, of which none was calculated, may be lower.", "r²SCAN can give a metal moments that are too large, or that the real one lacks, and can choose the wrong order."], "caution": "The crystal's structure or ground state is in some doubt; see the notes after the results.", "values": {"filled_shells": {"Mn 3d": {"electrons_per_atom": 5.6, "centre_eV": -3.28, "lower_mark_eV": -4.7, "upper_mark_eV": -1.1}, "Fe 3d": {"electrons_per_atom": 6.8, "centre_eV": -2.69, "lower_mark_eV": -4.6, "upper_mark_eV": -0.9}, "Al 3p": {"electrons_per_atom": 2.7, "centre_eV": -3.87, "lower_mark_eV": -6.8, "upper_mark_eV": -1.1}}, "states_at_the_fermi_level_per_eV_per_atom": 0.4, "mean_states_per_eV_per_atom_in_ranges_from_the_fermi_level": {"−1.5 to 0 eV": 0.89, "−0.3 to 0 eV": 0.48, "0 to 0.3 eV": 0.48, "0 to 1.5 eV": 0.93}, "shares_at_the_fermi_level_percent": {"Fe 3d": 60, "Mn 3d": 21, "Al 3p": 5, "the rest": 14}, "states_at_the_fermi_level_per_eV_per_atom_of_its_element": {"Mn 3d": 0.34, "Fe 3d": 0.38, "Al 3p": 0.17}}, "structure": {"cell": {"a": 3.556, "c": 15.736}, "sites": [["Mn", "4e", 0, 0, 0.2473], ["Fe", "2a", 0, 0, 0], ["Fe", "8g", 0, 0.5, 0.1225], ["Al", "2b", 0, 0, 0.5]], "relaxed_in": "r²SCAN", "starting_structure": "a calculated one from the Alexandria database"}, "ground_state": {"method": "r²SCAN", "program": "our DFT code", "energy_above_hull_meV_per_atom": 59, "magnetic_order": "ferrimagnetic"}, "notes_on_the_results": {"notes": ["Within 1.5 eV of the Fermi level the density of states, per eV and atom and averaged over about 0.1 eV, is highest (1.44) at the lower end of that range. Within 1.5 eV of the Fermi level it is lowest (0.39) at +0.05 eV.", "The remaining notes are on the crystal's structure and ground state.", "The crystal's relaxation moved far from the starting structure.", "In its magnetic order, a distortion shifts atoms by up to 0.05 Å, which is averaged out in the structure that is given."]}, "run_times": {"this_property": ["Our DFT code, r²SCAN single point with density of states (8 atoms, 10×10×10 k-mesh, 19×19×19 k-mesh for the density of states, spin-polarised): 92 s on 16 vCPUs (AMD EPYC)."]}}